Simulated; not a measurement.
{"formula": "Ca3Fe2O6", "space_group": "I4/mmm", "property": "Raman spectrum", "method": {"name": "harmonic modes at Γ, from force constants by displacements in r²SCAN+U, and Raman tensors by perturbation theory in PBEsol, with Placzek's formula for a powder's areas at 532 nm and 300 K, off resonance", "program": "The DFT code, with our own scripts for the modes, their symmetries and their areas", "known_error": "In our tests on 11 magnets with a gap, ten of them with a U, half of 62 measured Raman lines were met within 1.2%, and nine in ten within 3.8%."}, "notes": ["Strongest means of largest area. Widths aren't calculated, and a narrow line may stand taller.", "At third order the DFT code takes a magnet only in a GGA without a U, whose gap is usually far too narrow, and the response may then be several times too large. So the lines' areas, the permittivity and any longitudinal frequency are unsettled, and nothing that rests on them counts as a value.", "Only a few kinds of bond are examined in naming a mode's motion, so it may also stretch others.", "The magnetic order has less symmetry than the atoms, and the modes are averaged over its domains, so any splitting that it causes is left out.", "Scattering by magnons is left out.", "Wavevectors q are in the reciprocal axes of the conventional cell.", "The remaining notes are on the crystal's structure and ground state.", "In our tests on oxides, the gap in r²SCAN with a U missed measured ones by 0.5 eV on average, and was about as often too wide as too narrow.", "r²SCAN+U can choose the wrong magnetic order, or give one to a crystal that really has none."], "caution": "Some of these results are doubtful; see the notes after them.", "values": {"lines_allowed_by_symmetry": 10, "strongest_line_cm-1": null, "strongest_line_percent_of_area": null, "strongest_line_efficiency_1e-9_per_cm_per_sr": null, "total_efficiency_1e-9_per_cm_per_sr": null, "lines": [{"frequency_cm-1": 74, "symmetry": "Eg", "area_percent_of_strongest": null, "kinetic_energy_and_motion": "Ca 78%"}, {"frequency_cm-1": 130, "symmetry": "Eg", "area_percent_of_strongest": null, "kinetic_energy_and_motion": "O 54%, Fe 43%"}, {"frequency_cm-1": 192, "symmetry": "A1g", "area_percent_of_strongest": null, "kinetic_energy_and_motion": "Fe 75%, O 22%"}, {"frequency_cm-1": 249, "symmetry": "Eg", "area_percent_of_strongest": null, "kinetic_energy_and_motion": "O 77%, Ca 17%"}, {"frequency_cm-1": 264, "symmetry": "B1g", "area_percent_of_strongest": null, "kinetic_energy_and_motion": "O 100%"}, {"frequency_cm-1": 277, "symmetry": "A1g", "area_percent_of_strongest": null, "kinetic_energy_and_motion": "Ca 94%"}, {"frequency_cm-1": 314, "symmetry": "Eg", "area_percent_of_strongest": null, "kinetic_energy_and_motion": "O 65%, Fe 32%"}, {"frequency_cm-1": 443, "symmetry": "A1g", "area_percent_of_strongest": null, "kinetic_energy_and_motion": "O 86%"}, {"frequency_cm-1": 613, "symmetry": "Eg", "area_percent_of_strongest": null, "kinetic_energy_and_motion": "O 92%; stretches Fe–O"}, {"frequency_cm-1": 696, "symmetry": "A1g", "area_percent_of_strongest": null, "kinetic_energy_and_motion": "O 87%; stretches Fe–O"}], "optical_modes_by_where_symmetry_allows_them": {"Raman": "4A1g + B1g + 5Eg", "infrared": "4A2u + 5Eu", "neither Raman nor infrared": "B2u"}, "mean_electronic_permittivity_in_PBEsol": null}, "structure": {"cell": {"a": 3.819, "c": 18.809}, "sites": [["Ca", "2a", 0, 0, 0], ["Ca", "4e", 0, 0, 0.1806], ["Fe", "4e", 0, 0, 0.399], ["O", "4e", 0, 0, 0.2992], ["O", "8g", 0, 0.5, 0.0817]], "relaxed_in": "r²SCAN+U (U = 2.5 eV on Fe)", "starting_structure": "a calculated one from the Open Quantum Materials Database"}, "ground_state": {"method": "r²SCAN+U", "program": "dft", "energy_above_hull_meV_per_atom": 43, "magnetic_order": "antiferromagnetic"}, "notes_on_the_results": {"notes": ["By the unsettled areas, the line of largest area, at 192 cm⁻¹ and of symmetry A1g, has an efficiency of 15086 × 10⁻⁹ per cm and steradian, and 40% of the area of all the lines. Together, they have 37907 × 10⁻⁹ per cm and steradian.", "In the vibration at 192 cm⁻¹, with the largest move of an atom taken as 0.1 Å, the first-order changes of length include −0.01 to +0.04 Å for Fe–O (1.88 to 1.94 Å long, and changing most at 1.88) and −0.04 to +0.06 Å for Ca–O (2.23 to 2.67 Å long, and changing most at 2.67).", "For the three strongest lines by the unsettled areas, the sites with at least 15% of the kinetic energy are: Fe (75%) in the A1g line at 192 cm⁻¹; Ca2 (94%) in the A1g line at 277 cm⁻¹; O1 (87%) in the A1g line at 696 cm⁻¹. An element's sites are numbered in the structure's order.", "With a least direct gap of only 0.98 eV in PBEsol, the Raman strengths are rough, and in our test a gap of 1.2 eV gave ZnO the wrong strongest line. They grow fast as a gap narrows, so any error in the gap shows in them, and a laser of 2.33 eV that is near the real gap, or above it, gives other strengths, by resonance.", "Its harmonic spectrum, by frozen waves, has a mode of 114i cm⁻¹ at q = (1/2, 1/2, 0), so the crystal may distort at 0 K, and all of this is for the undistorted structure."]}, "run_times": {"this_property": ["r²SCAN+U finite-difference Γ-point phonons with their ground state (22 atoms, 75 k-points, spin-polarised): 1.9 min on 16 vCPUs (AMD EPYC).", "PBEsol single point, 2 runs (22 atoms, 36 k-points, spin-polarised): 6 to 7 s each on 4 vCPUs (AMD EPYC).", "PBEsol single point (22 atoms, 189 k-points, spin-polarised): 15 s on 16 vCPUs (AMD EPYC).", "PBEsol DFPT Raman tensors and χ⁽²⁾ with their ground state (22 atoms, 36 k-points, 240-point k-mesh for the field's response in a reduced basis, spin-polarised): 60 min on 32 vCPUs (AMD EPYC).", "PBEsol single point with band energies, 3 runs (22 atoms, 189 k-points, spin-polarised): from 14 s (bands at 11 k-points) to 35 s (bands at 101 k-points) on 16 vCPUs, summing to 69 s.", "Together these used 33 vCPU-hours."]}}